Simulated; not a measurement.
{"formula": "AgHg2GaSe4", "space_group": "I-42m", "property": "shifts of the vibrations at Γ with pressure", "method": {"name": "harmonic modes at Γ, from force constants by displacements in r²SCAN+rVV10, in cells with 2% less and more volume, with the shape and atoms relaxed", "program": "The DFT code, with our own scripts for the modes and their slopes", "known_error": "In our only test on a metal, Sb, the slope was nearly twice the measured one, while in 14 insulators without moments, half of 62 measured slopes, all under 10 cm⁻¹ per GPa, were met within 0.4."}, "notes": ["A Grüneisen parameter is −d ln ν/d ln V, and a slope is that times the frequency over the bulk modulus, both at zero pressure and 0 K.", "Under 50 cm⁻¹ neither a Grüneisen parameter nor a slope counts as a value, since a small error in the forces can change them much.", "In our tests, two codes' Grüneisen parameters differed by up to 0.15 for lines above 170 cm⁻¹, and mostly by up to 0.4 for those from 90 to 150, and none under 90 was compared. For a line near 90 cm⁻¹ that pressure softens fast, they were −5.9 and −4.4.", "In our tests on 20 non-magnetic metals in r²SCAN, 1.5 times the k-points along each axis changed the highest line's Grüneisen parameter by 3% or less in 18, and by 10 and 14% in the other two.", "The k-points can move a metal's low modes far: in our tests a denser mesh raised one by half in one metal, and made a large imaginary one real in another.", "Wavevectors q are in the reciprocal axes of the conventional cell.", "The values leave out spin–orbit coupling.", "The remaining notes are on the crystal's structure and ground state.", "r²SCAN+rVV10 puts Cu's and Ag's filled d levels too high, so such a compound's gap is typically 0.6 to 1.1 eV too narrow, and can close."], "caution": "Some of these results are doubtful; see the notes after them.", "values": {"highest_mode_slope_cm-1_per_GPa": 7.0, "highest_mode_gruneisen_parameter": 1.66, "least_gruneisen_parameter_of_modes_from_50_cm-1": -0.5, "modes": [{"frequency_cm-1": 12, "symmetry": "E", "allowed_in": "Raman and infrared", "gruneisen_parameter": null, "slope_cm-1_per_GPa": null, "kinetic_energy_and_motion": "Hg 39%, Ag 34%, Se 25%"}, {"frequency_cm-1": 22, "symmetry": "B1", "allowed_in": "Raman", "gruneisen_parameter": null, "slope_cm-1_per_GPa": null, "kinetic_energy_and_motion": "Hg 89%"}, {"frequency_cm-1": 43, "symmetry": "E", "allowed_in": "Raman and infrared", "gruneisen_parameter": null, "slope_cm-1_per_GPa": null, "kinetic_energy_and_motion": "Hg 69%, Se 18%"}, {"frequency_cm-1": 52, "symmetry": "B2", "allowed_in": "Raman and infrared", "gruneisen_parameter": -0.5, "slope_cm-1_per_GPa": -0.4, "kinetic_energy_and_motion": "Ag 68%, Se 15%"}, {"frequency_cm-1": 109, "symmetry": "E", "allowed_in": "Raman and infrared", "gruneisen_parameter": 2.2, "slope_cm-1_per_GPa": 4.2, "kinetic_energy_and_motion": "Ag 39%, Hg 26%, Se 24%"}, {"frequency_cm-1": 115, "symmetry": "B2", "allowed_in": "Raman and infrared", "gruneisen_parameter": 1.5, "slope_cm-1_per_GPa": 3.1, "kinetic_energy_and_motion": "Hg 51%, Se 35%"}, {"frequency_cm-1": 148, "symmetry": "B2", "allowed_in": "Raman and infrared", "gruneisen_parameter": 1.5, "slope_cm-1_per_GPa": 3.8, "kinetic_energy_and_motion": "Se 67%, Ag 19%"}, {"frequency_cm-1": 159, "symmetry": "A1", "allowed_in": "Raman", "gruneisen_parameter": 1.6, "slope_cm-1_per_GPa": 4.5, "kinetic_energy_and_motion": "Se 100%"}, {"frequency_cm-1": 160, "symmetry": "E", "allowed_in": "Raman and infrared", "gruneisen_parameter": 1.5, "slope_cm-1_per_GPa": 4.3, "kinetic_energy_and_motion": "Se 75%"}, {"frequency_cm-1": 163, "symmetry": "A2", "allowed_in": "neither Raman nor infrared", "gruneisen_parameter": 1.6, "slope_cm-1_per_GPa": 4.5, "kinetic_energy_and_motion": "Se 100%"}, {"frequency_cm-1": 165, "symmetry": "E", "allowed_in": "Raman and infrared", "gruneisen_parameter": 2.0, "slope_cm-1_per_GPa": 5.9, "kinetic_energy_and_motion": "Se 77%"}, {"frequency_cm-1": 190, "symmetry": "B1", "allowed_in": "Raman", "gruneisen_parameter": 1.59, "slope_cm-1_per_GPa": 5.3, "kinetic_energy_and_motion": "Se 89%"}, {"frequency_cm-1": 195, "symmetry": "A1", "allowed_in": "Raman", "gruneisen_parameter": 1.39, "slope_cm-1_per_GPa": 4.8, "kinetic_energy_and_motion": "Se 100%"}, {"frequency_cm-1": 230, "symmetry": "B2", "allowed_in": "Raman and infrared", "gruneisen_parameter": 1.53, "slope_cm-1_per_GPa": 6.2, "kinetic_energy_and_motion": "Ga 52%, Se 48%; stretches Ga–Se"}, {"frequency_cm-1": 238, "symmetry": "E", "allowed_in": "Raman and infrared", "gruneisen_parameter": 1.66, "slope_cm-1_per_GPa": 7.0, "kinetic_energy_and_motion": "Ga 54%, Se 46%; stretches Ga–Se"}], "bulk_modulus_GPa": 57, "percent_change_of_axes_for_1_percent_of_volume": {"a": 0.29, "c": 0.43}}, "structure": {"cell": {"a": 6.063, "c": 11.613}, "sites": [["Ag", "2a", 0, 0, 0], ["Hg", "4d", 0, 0.5, 0.25], ["Ga", "2b", 0, 0, 0.5], ["Se", "8i", 0.2346, 0.2346, 0.3849]], "relaxed_in": "r²SCAN+rVV10", "starting_structure": "a calculated one, made by putting other elements into a structure from the Materials Project or the Crystallography Open Database and relaxing it with the learned potential PET-OMat"}, "ground_state": {"method": "r²SCAN+rVV10", "program": "dft", "energy_above_hull_meV_per_atom": 14, "magnetic_order": "none"}, "notes_on_the_results": {"notes": ["The line at 12 cm⁻¹ would turn imaginary within the range of volume, so its slope holds only close to the relaxed crystal.", "If it's really a metal, free electrons largely hide the infrared lines.", "The lowest frequency is too near zero to tell whether the crystal would distort, since for such a vibration a real one under 20 cm⁻¹ can't be told from an imaginary one.", "Its harmonic spectrum, by frozen waves, leaves it unsettled whether any mode is imaginary. The lowest came out at 1i cm⁻¹ at the zone-boundary point q = (0, 0, 1)."]}, "run_times": {"this_property": ["r²SCAN+rVV10 relaxation in a fixed cell, 7 runs (8 atoms, 432 k-points): from 10 s to 25 s (both of those: 2 steps) on 16 vCPUs, summing to 99 s.", "r²SCAN+rVV10 finite-difference Γ-point phonons with their ground state, 3 runs (8 atoms, 432 k-points): 3.0 to 11 min each on 16 vCPUs, summing to 18 min.", "Together these used 5.2 vCPU-hours."]}}